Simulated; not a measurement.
{"formula": "Ca2NbO3N", "space_group": "Cmc2_1", "property": "Pockels effect", "method": {"name": "r²SCAN perturbation theory for χ⁽²⁾, the Raman tensors, the Born charges and the vibrations at Γ, in a clamped cell at 0 K and at low optical frequency", "program": "The DFT code, with our own scripts for combining those by Veithen, Gonze and Ghosez's formula", "known_error": "In our tests on ten bulk crystals with gaps over 1.5 eV in r²SCAN, a main entry was typically 16% from the measured one and 0.6 to 1.3 times it, but three or four times off against films of AlN and GaN, and other entries were rougher."}, "notes": ["r is in Voigt's notation, with x, y and z along a, b and c. Symmetry gives the entries that aren't listed, and all change sign in the inverted crystal.", "Each largest value is over all polarisations of the light and directions of the field. The field's sense, which isn't given, is the one that makes r positive, and its parts' signs follow that.", "A field E changes the refractive index n by −n³rE/2.", "The remaining notes are on the crystal's structure and ground state.", "In a wide-gap oxide of Ti, V, Nb, Ta, Mo or W, the gap in r²SCAN is typically 0 to 15% below the measured edge of absorption, by our tests."], "values": {"largest_r_pm_per_V": 15.6, "largest_n3r_pm_per_V": 164, "largest_n3r_over_the_permittivity_along_the_field_pm_per_V": 8.98, "of_the_largest_r": {"light_polarised": "along c", "field": "along c", "electrons_part_pm_per_V": 3.72, "ions_part_pm_per_V": 11.9, "clamped_permittivity_along_the_field": 18.3, "vibrations_that_give_most": [{"frequency_cm-1": 381, "part_pm_per_V": 4.1, "kinetic_energy": "54% on N, 24% on O and 12% on Nb"}, {"frequency_cm-1": 302, "part_pm_per_V": 3.03, "kinetic_energy": "75% on O, 13% on Ca and 12% on Nb"}, {"frequency_cm-1": 745, "part_pm_per_V": 2.67, "kinetic_energy": "87% on N and 10% on Nb"}]}, "r_pm_per_V": {"r33": 15.6, "r13": 4.0, "r23": 2.25, "r51": 2.1, "r42": 0.93}, "electrons_parts_pm_per_V": {"r33": 3.72, "r13": 1.02, "r23": -0.37, "r51": 0.83, "r42": -0.36}, "ions_parts_pm_per_V": {"r33": 11.9, "r13": 2.98, "r23": 2.62, "r51": 1.26, "r42": 1.29}, "refractive_indices_for_light_polarised": {"along a": 1.981, "along b": 2.156, "along c": 2.191}}, "structure": {"cell": {"a": 11.104, "b": 6.1, "c": 5.836}, "sites": [["Ca", "8b", 0.148, 0.155, 0], ["Nb", "4a", 0, 0.3088, 0.4592], ["O", "4a", 0, 0.08, 0.7026], ["O", "8b", 0.1695, 0.2167, 0.398], ["N", "4a", 0, 0.4299, 0.1207]], "relaxed_in": "r²SCAN", "starting_structure": "a guess, made by putting other elements into another crystal's structure, and relaxing or resizing it with learned potentials"}, "ground_state": {"method": "r²SCAN", "program": "dft", "energy_above_hull_meV_per_atom": 2, "magnetic_order": "none"}, "notes_on_the_results": {"notes": ["The electrons' response keeps r²SCAN's own gap, which is about 3.6 eV on its k-mesh, though a mesh can miss the band edges. The cell is clamped, as above its acoustic resonances, so the part that a piezoelectric strain adds is left out.", "The product n³r is largest for about the same light and field as r.", "The ratio of n³r to the clamped permittivity along the field is largest for about the same light and field as r."]}, "run_times": {"this_property": ["r²SCAN DFPT Raman tensors and χ⁽²⁾ with their ground state (14 atoms, 3×3×3 k-mesh, 4×4×4 k-mesh for the density and further k-points of its own for the field's response): 64 s on 16 vCPUs (Intel Xeon).", "r²SCAN DFPT Γ-point phonons, permittivity and Born charges with their ground state (14 atoms, 48 k-points, further k-points of its own for the field's response): 36 s on 16 vCPUs (Intel Xeon).", "Together these used 27 vCPU-minutes."]}}